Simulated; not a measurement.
{"formula": "Fe2CrGa", "space_group": "Fm-3m", "property": "plasma frequency and Fermi velocity", "method": {"name": "r²SCAN", "program": "The DFT code and BoltzTraP2 26.3.1", "known_error": "In our tests on 28 metals, its plasma frequencies missed the measured ones by 13% in the median and were mostly too high, most of all in the magnets Fe and FeSn, at 1.7 and 2.6 times the measured."}, "notes": ["BoltzTraP2 interpolated the bands from 205 irreducible k-points. The sums over the Fermi surface are at 300 K, without spin–orbit coupling, averaged over magnetic domains. The plasma frequency is Drude's, unscreened. All electrons are taken to have one mean free path λ, which isn't calculated. Correlations that make electrons heavier are left out.", "These are the figures of the magnetic order that is given, and can change much with that order.", "The remaining notes are on the crystal's structure and ground state.", "r²SCAN puts the magnetic metals Cr, Fe and Co too low in energy beside many of their compounds, so one that has been made can seem unstable, most of all where that element is among its competing phases.", "r²SCAN can give a metal moments that are too large, or that the real one lacks, and can choose the wrong order."], "caution": "The crystal's structure or ground state is in some doubt; see the notes after the results.", "values": {"plasma_frequency_eV": 3.39, "rms_fermi_velocity_1e5_m_per_s": 3.23, "resistivity_times_mean_free_path_1e-16_ohm_m2": 14.9}, "structure": {"cell": {"a": 5.802}, "sites": [["Fe", "8c", 0.25, 0.25, 0.25], ["Cr", "4a", 0, 0, 0], ["Ga", "4b", 0.5, 0.5, 0.5]], "relaxed_in": "r²SCAN", "starting_structure": "a calculated one from the Alexandria database"}, "ground_state": {"method": "r²SCAN", "program": "dft", "energy_above_hull_meV_per_atom": 189, "magnetic_order": "antiferromagnetic"}, "notes_on_the_results": {"notes": ["On their own k-mesh, these sums have 0.51 states per eV and atom at the Fermi level.", "The remaining notes are on the crystal's structure and ground state.", "In its magnetic order, a distortion strains the crystal by up to 2.3% and shifts atoms by up to 0.07 Å, which is averaged out in the structure that is given."]}, "run_times": {"this_property": ["r²SCAN single point with band energies, 3 runs (8 atoms, 864 k-points, spin-polarised): from 12 s (bands at 84 k-points) to 22 s (bands at 205 k-points) on 16 vCPUs, summing to 52 s.", "BoltzTraP2, band interpolation and Boltzmann transport, 2 runs (8 atoms, 10 bands): 7 s (84 irreducible k-points) and 7 s (205 irreducible k-points) on 4 vCPUs (AMD EPYC).", "Together these used 15 vCPU-minutes."]}}